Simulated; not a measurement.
{"formula": "WAl2", "space_group": "P6_422", "property": "a calculation that gave no result", "of": {"calculation": "a core-hole calculation", "settings": {"element": "Al", "functional": "hse06"}}, "method": {"name": "a core-hole calculation in HSE06, for the crystal as relaxed in r²SCAN", "program": "dft"}, "notes": ["The remaining notes are on the crystal's structure and ground state.", "A real form can lie above another if it is made at high pressure or temperature. DFT can also misrank two forms, as r²SCAN puts rutile above anatase, and hcp Co above bcc."], "structure": {"cell": {"a": 4.834, "c": 6.757}, "sites": [["W", "3c", 0.5, 0, 0], ["Al", "6i", 0.1685, 0.337, 0]], "relaxed_in": "r²SCAN", "starting_structure": "a calculated one from the Materials Project"}, "ground_state": {"method": "r²SCAN", "program": "dft", "energy_above_hull_meV_per_atom": 162, "magnetic_order": "none"}, "notes_on_the_results": {"notes": ["The DFT code gave no binding energy, since with the hole the supercell's moments or occupations changed by more than it allows for a hole.", "The remaining notes are on the crystal's structure and ground state.", "Another structure of this formula, one from Alexandria in space group Cmcm, lies 109 meV per atom below the crystal."]}, "run_times": {"this_calculation": ["HSE06 single point (9 atoms, 288 k-points): 37 s on 16 vCPUs (AMD EPYC).", "HSE06 ΔSCF core-level binding energy from a ground state and a spin-polarised core-hole run, with its final state rejected (54 atoms, 48 k-points): 2.6 h on 32 vCPUs (Intel Xeon).", "Together these used 85 vCPU-hours."]}}